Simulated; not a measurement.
{"title": "Diffusion of Li through Nb, as an interstitial", "series": ["Guests in Nb, between the sites", "Li in elemental metals, between the sites"], "method": "Plane-wave PAW DFT in our DFT code, in a neutral periodic cell of the ideal crystal, of fixed size, at 0 K, with no zero-point energy or spin–orbit coupling. The learned potential PET-OMat-S 1.0 proposed starting structures, and gives none of the values. r²SCAN relaxed them with quicker settings: a 2×2×2 k-mesh, a smearing of 0.2 eV, coarser grids, larger cores for a host's late metals, and plane waves that fade out around 390 eV. r²SCAN's energies are single points at those structures, on a 5×5×5 mesh (interpolated from a coarser one) with that cutoff at 390 eV and a search for lower electronic and magnetic states, and are extrapolated from a smearing of 0.1 eV to none. PBEsol, RPBE and optB86b-vdW gave single points on the coarse mesh, with spin only where r²SCAN has moments and with those structures stretched to each one's own lattice, and take r²SCAN's correction for the mesh.", "search": "The potential found 4 forms and tried 9 paths between them. r²SCAN then made 10 relaxations, screened the saddles that could matter by single points, and made 6 climbing-image elastic bands, from bent starts. No saddle's vibrations were calculated. The search lets the guest push out a host atom that stays near, but adds no other defect to the ideal crystal. This is diffusion through the perfect lattice, while in a real film grain boundaries are often much faster.", "definitions": "The migration barrier is the highest saddle of the lowest path found on which the guest can travel without end, over the defect's lowest form. The highest saddle over the guest's own element is the solution energy plus the barrier. The guest comes from body-centred cubic Li. A relaxation volume is by how much the defect would swell a free crystal, and directions are on the conventional cell's three axes.", "known_errors": "Against measurements, the main method's activation energies, by the lower of both routes, were 24% off on average (0.28 eV, and at worst 56% too low, for Ni in Zr) for 5 fast diffusers in Ti and Zr. Differences between guests in one host were off by 0.26 eV, which is 26% of their mean size, and 6 of the 6 over 0.3 eV had the right sign. That misses our mark for the values. The barrier wasn't checked apart from the other terms. In tests, a final mesh 1.6 times as dense moved 9 barriers by 0.01 eV on average (0.4% of their size, and 0.03 eV at most), and 21 vacancies' formation energies by 0.03 eV on average (1.4% of their size, and 0.13 eV at most). Cells of twice the size moved 14 barriers by 0.09 eV on average (3.0% of their size, and 0.39 eV at most), and 12 vacancies' formation energies by 0.07 eV on average (2.3% of their size, and 0.29 eV at most). VASP in our DFT code's place moved 7 barriers by 0.01 eV on average (0.3% of their size, and 0.02 eV at most), and 4 vacancies' formation energies by 0.01 eV on average (0.3% of their size, and 0.02 eV at most). The search can miss a lower path or form. Of 53 routes that a test searched again, twice as hard and with other potentials, 4 ended with a saddle or a resting form over 0.1 eV lower, and 2 with one that much higher, by up to 23% of the barrier. ", "doubts": ["Some of these results are doubtful; see the notes after them."], "host": {"name": "Nb", "structure": "body-centred cubic", "space_group": "Im-3m (229)", "r²SCAN lattice constants, Å": [3.304, 3.304, 3.304], "r²SCAN bulk modulus, GPa": 175, "supercell": "108 sites, at least 14.02 Å from their images"}, "values": {"migration barrier, eV": {"r²SCAN": 0.02, "PBEsol": 0.01, "RPBE": 0.01, "optB86b-vdW": 0.01}, "solution energy, eV": {"r²SCAN": 3.34, "PBEsol": 3.58, "RPBE": 3.4, "optB86b-vdW": 3.53}, "highest saddle over the guest's own element, eV": {"r²SCAN": 3.36, "PBEsol": 3.59, "RPBE": 3.41, "optB86b-vdW": 3.54}, "highest saddle over the guest on a host's site, eV": {"r²SCAN": 1.95, "PBEsol": 2.22, "RPBE": 2.14, "optB86b-vdW": 2.17}, "directions": "That barrier is for travel in all three dimensions.", "agreement": "r²SCAN, PBEsol, RPBE and optB86b-vdW put the migration barrier from 0.01 to 0.02 eV."}, "rates": {"about": "Each is log₁₀ of a rate in s⁻¹, as ν exp(−E/kT) with that functional's energy. ν is 6.1 THz, the frequency in a sine-shaped well of the limiting hop's r²SCAN height, length and mass. That leaves out the entropy and the number of equivalent hops, which can add two or more decades, and an error of 0.1 eV is 0.75 decades at 400 °C. Where the barrier is under a few kT, this law doesn't hold.", "one interstitial's passages over the highest saddle": {"100 °C": {"r²SCAN": 12.6, "PBEsol": 12.6, "RPBE": 12.7, "optB86b-vdW": 12.6}, "400 °C": {"r²SCAN": 12.7, "PBEsol": 12.7, "RPBE": 12.7, "optB86b-vdW": 12.7}, "800 °C": {"r²SCAN": 12.7, "PBEsol": 12.7, "RPBE": 12.7, "optB86b-vdW": 12.7}}}, "the lowest form, in r²SCAN": {"form": "The guest lies off the sites, 1.46 Å from the nearest.", "guest's nearest atoms' distances, Å": {"Nb": [2.16, 2.29, 2.29, 2.6, 2.6]}, "guest's Bader charge, e": 0.76, "guest's Bader volume, Å³": 2.7, "guest's moment, μB": 0.0, "relaxation volume, Å³": 15.0, "atoms around the guest (x y z from it, Å)": "Nb 1.52 -0.01 -1.53; Nb -0.79 2.00 0.79; Nb -0.79 -2.01 0.78; Nb 1.06 -0.01 2.37; Nb -2.37 -0.01 -1.06; Nb 2.66 1.63 0.60; Nb -2.25 -0.01 2.25; Nb -0.60 1.63 -2.67; Nb -0.60 -1.65 -2.67; Nb 2.67 -1.65 0.60"}, "the highest saddle, in r²SCAN": {"on a hop in which": "the guest moves 0.97 Å", "guest's nearest atoms' distances, Å": {"Nb": [2.19, 2.19, 2.46, 2.46, 2.81, 2.82]}, "guest's Bader charge, e": 0.76, "guest's Bader volume, Å³": 2.7, "guest's moment, μB": 0.0, "relaxation volume, Å³": 15.1, "atoms around the guest (x y z from it, Å)": "Nb -1.19 -0.59 1.74; Nb 1.19 1.74 -0.60; Nb 0.89 -2.24 -0.46; Nb -0.89 -0.45 -2.24; Nb 2.49 -0.41 1.24; Nb -2.49 1.24 -0.41; Nb 0.81 1.23 2.86; Nb -0.81 2.86 1.23; Nb -2.46 -2.05 -0.39; Nb 2.46 -0.39 -2.05"}, "path": {"about": "Energies here are r²SCAN's with the quicker settings, over form A, which is the lowest with the final ones. These hops can be repeated without end, and each round advances the guest by 0.95 Å along [1 -1 1] on average.", "forms": {"A": {"energy, eV": 0.0, "form": "The guest lies off the sites, 1.46 Å from the nearest."}}, "hops": [{"from": "A", "to": "A", "in which": "the guest moves 0.97 Å", "top, eV": 0.02}]}, "notes_on_the_results": {"doubts": ["In at least one method the saddle hardly lies above the resting form, or lies below it, so that method's barrier is too small to resolve at these structures."]}, "run_times": ["r²SCAN relaxation of the perfect supercell, in our DFT code (108 atoms): 98 s on 16 vCPUs (AMD EPYC).", "r²SCAN single points at the full cutoff, on the fine mesh with a search for lower electronic states, and on the coarse mesh, in our DFT code, 3 runs (108 to 109 atoms): 810 to 970 s each on 16 vCPUs (AMD EPYC, Intel Xeon).", "single points in PBEsol, RPBE, optB86b-vdW, in our DFT code, 2 runs (108 to 109 atoms): 197 to 588 s each on 8 vCPUs (AMD EPYC, AMD EPYC 9755).", "relaxations of a reference crystal or molecule in each functional, in our DFT code, 4 runs (1 to 2 atoms): 5 to 13 s each on 8 vCPUs (AMD EPYC).", "a search for forms and paths with the learned potential PET-OMat-S 1.0, which only proposes structures (109 atoms): 234 s on 8 vCPUs (AMD EPYC).", "a stretch of the search for the lowest path, which is many r²SCAN relaxations and elastic bands, in our DFT code, 3 runs (109 atoms): 2,275 to 3,430 s each on 16 vCPUs (AMD EPYC, Intel Xeon)."]}